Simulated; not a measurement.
{"formula": "CaO2", "space_group": "Pna2_1", "property": "Pockels effect", "method": {"name": "r²SCAN perturbation theory for χ⁽²⁾, the Raman tensors, the Born charges and the vibrations at Γ, in a clamped cell at 0 K and at low optical frequency", "program": "The DFT code, with our own scripts for combining those by Veithen, Gonze and Ghosez's formula", "known_error": "In our tests on ten bulk crystals with gaps over 1.5 eV in r²SCAN, a main entry was typically 16% from the measured one and 0.6 to 1.3 times it, but three or four times off against films of AlN and GaN, and other entries were rougher."}, "notes": ["r is in Voigt's notation, with x, y and z along a, b and c. Symmetry gives the entries that aren't listed, and all change sign in the inverted crystal.", "Each largest value is over all polarisations of the light and directions of the field. The field's sense, which isn't given, is the one that makes r positive, and its parts' signs follow that.", "A field E changes the refractive index n by −n³rE/2.", "The remaining notes are on the crystal's structure and ground state.", "The gap in r²SCAN is typically 20 to 30% too narrow, by our tests."], "structure": {"cell": {"a": 7.035, "b": 3.581, "c": 5.908}, "sites": [["Ca", "4a", 0.1264, 0.1534, 0], ["O", "4a", 0.081, 0.3492, 0.3933], ["O", "4a", 0.1653, 0.1592, 0.5946]], "relaxed_in": "r²SCAN", "starting_structure": "a calculated one from the Open Quantum Materials Database"}, "values": {"largest_r_pm_per_V": 2.74, "largest_n3r_pm_per_V": 17.0, "largest_n3r_over_the_permittivity_along_the_field_pm_per_V": 1.81, "of_the_largest_r": {"light_polarised": "along c", "field": "along c", "electrons_part_pm_per_V": 2.08, "ions_part_pm_per_V": 0.66, "clamped_permittivity_along_the_field": 9.39, "vibrations_that_give_most": [{"frequency_cm-1": 231, "part_pm_per_V": 0.5, "kinetic_energy": "69% on O and 31% on Ca"}, {"frequency_cm-1": 360, "part_pm_per_V": 0.1, "kinetic_energy": "94% on O"}]}, "r_pm_per_V": {"r33": -2.74, "r23": -1.18, "r13": -1.06, "r42": -0.4, "r51": -0.32}, "electrons_parts_pm_per_V": {"r33": -2.08, "r23": -0.52, "r13": -0.59, "r42": -0.48, "r51": -0.55}, "ions_parts_pm_per_V": {"r33": -0.66, "r23": -0.67, "r13": -0.47, "r42": 0.08, "r51": 0.23}, "refractive_indices_for_light_polarised": {"along a": 1.775, "along b": 1.762, "along c": 1.836}}, "measured": ["Measured on CaO2 (tetragonal, I4/mmm): refractive index 1.895 (at 589 nm)."], "ground_state": {"method": "r²SCAN", "program": "dft", "energy_above_hull_meV_per_atom": 0, "magnetic_order": "none"}, "notes_on_the_results": {"notes": ["The electrons' response keeps r²SCAN's own gap, which is about 4.3 eV on its k-mesh, though a mesh can miss the band edges. The cell is clamped, as above its acoustic resonances, so the part that a piezoelectric strain adds is left out.", "The product n³r is largest for about the same light and field as r.", "The ratio of n³r to the clamped permittivity along the field is largest for about the same light and field as r."]}, "run_times": {"this_property": ["r²SCAN DFPT Raman tensors and χ⁽²⁾ with their ground state (12 atoms, 45 k-points, further k-points of its own for the field's response): 30 s on 16 vCPUs (AMD EPYC).", "r²SCAN DFPT Γ-point phonons, permittivity and Born charges with their ground state (12 atoms, 60 k-points, further k-points of its own for the field's response): 19 s on 16 vCPUs (AMD EPYC).", "Together these used 13 vCPU-minutes."]}}